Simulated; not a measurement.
{"formula": "YTaO2(TeO3)2", "space_group": "Cmce", "property": "spin–orbit splittings at the band edges", "method": {"name": "r²SCAN with spin–orbit coupling", "program": "dft", "known_error": "In our tests on 11 semiconductors with no atom heavier than tellurium, r²SCAN's split-off energies were typically 5% under the measured ones (in Carrier and Wei, arXiv:cond-mat/0403409), while its gaps are usually too narrow, and its spin splittings have had only one test against measurement (Sakano et al., arXiv:1205.3005)."}, "notes": ["The bands, and so the gap, were made self-consistent with spin–orbit coupling, with no atom moved.", "The crystal has an inversion, which with time reversal keeps every level twofold, so no band's spins are split.", "Coordinates of k are in the reciprocal axes of the conventional cell.", "The remaining notes are on the crystal's structure and ground state.", "In a wide-gap oxide of Ti, V, Nb, Ta, Mo or W, the gap in r²SCAN is typically 0 to 15% below the measured edge of absorption, by our tests."], "values": {"r²SCAN_gap_without_the_coupling_eV": 3.24, "r²SCAN_gap_with_the_coupling_eV": 3.18, "valence_top_at": "Γ", "conduction_bottom_at": "near k = (0.73, 0.02, 0)", "valence_spin_splitting_meV": 0, "valence_spin_splitting_coefficient_α_eV_Å": 0, "conduction_spin_splitting_meV": 0, "conduction_spin_splitting_coefficient_α_eV_Å": 0}, "structure": {"cell": {"a": 7.633, "b": 7.928, "c": 21.982}, "sites": [["Y", "8d", 0.2474, 0, 0], ["Ta", "8e", 0.25, 0.0085, 0.25], ["Te", "8f", 0, 0.1781, 0.131], ["Te", "8f", 0, 0.1912, 0.3935], ["O", "8e", 0.25, 0.275, 0.25], ["O", "8f", 0, 0.0185, 0.5645], ["O", "8f", 0, 0.0245, 0.2708], ["O", "8f", 0, 0.0706, 0.0558], ["O", "16g", 0.1852, 0.0375, 0.1607], ["O", "16g", 0.1898, 0.2433, 0.9431]], "relaxed_in": "r²SCAN", "starting_structure": "a guess, made by putting other elements into another crystal's structure, and relaxing or resizing it with learned potentials"}, "ground_state": {"method": "r²SCAN", "program": "dft", "energy_above_hull_meV_per_atom": 0, "magnetic_order": "none"}, "notes_on_the_results": {"notes": ["Without the coupling, neither edge is a threefold level that lies clear of the other bands, so no split-off energy is given."]}, "run_times": {"this_property": ["r²SCAN+SOC single point with band energies (48 atoms, 16 k-points, with a search for the band edges over many further k-points): 44 s on 16 vCPUs (AMD EPYC)."]}}